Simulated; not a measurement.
{"formula": "TmPt2", "space_group": "Fd-3m", "property": "relaxed structure and ground state", "method": {"name": "PBEsol", "program": "VASP 6.6.1", "in_general": "The crystal is relaxed with density functional theory in VASP, a plane-wave PAW code, using PBEsol, a GGA functional, with spin. DFT starts from a learned potential's guess (PET-MAD or PET-OMat) where that lies near the starting structure, and from the starting structure too where the guess goes far. A few collinear magnetic orders are tried wherever a moment survives, and the relaxation keeps the starting symmetry unless such an order lowers it. All this is at 0 K, for perfectly ordered crystals, without zero-point energy, spin–orbit coupling, a Hubbard U or long-range dispersion forces. VASP gives the energies, forces and stresses, and our own optimiser moves the atoms and the cell, with the stress corrected for the finite cutoff.", "caveats": ["Holding 4f in the core can leave false steps in formation energy against La and Lu, which keep it in the valence. We haven't measured them in PBEsol. A frozen 4f shell overstates the lanthanides' contraction. In our r²SCAN tests against measured cells, insulators' volumes were typically 2% too large with Pr or Nd and 1 to 2% too small with Dy to Tm, against 0.5% too large with Y, La or Lu.", "Our PAW files hold the 4f electrons of Tm in the core, as those of a trivalent ion, so its 4f moments and levels are left out unless a method treats that shell by name."]}, "notes": ["Tm is calculated as trivalent, with its 4f electrons held in the core, so their moment and levels are left out.", "Holding 4f in the core can leave false steps in formation energy against La and Lu, which keep it in the valence. We haven't measured them in PBEsol. A frozen 4f shell overstates the lanthanides' contraction. In our r²SCAN tests against measured cells, insulators' volumes were typically 2% too large with Pr or Nd and 1 to 2% too small with Dy to Tm, against 0.5% too large with Y, La or Lu."], "structure": {"origin_choice": 2, "cell": {"a": 7.542}, "sites": [["Tm", "8a", 0.125, 0.125, 0.125], ["Pt", "16d", 0.5, 0.5, 0.5]], "relaxed_in": "PBEsol", "starting_structure": "a measured one from the Crystallography Open Database", "before_relaxation": {"space_group": "Fd-3m", "origin_choice": 2, "cell": {"a": 7.556}, "sites": [["Tm", "8a", 0.125, 0.125, 0.125], ["Pt", "16d", 0.5, 0.5, 0.5]]}}, "values": {"volume_Å3_per_atom": 17.87, "density_g_per_cm3": 17.31, "formation_energy_eV_per_atom": -1.123, "band_gap_eV": 0.0, "magnetic_order_without_4f_moments": "none"}, "measured": ["Measured at an unlisted temperature: a = 7.556 Å (Moriarty et al., Acta Crystallographica 21, 840, 1966; COD 2310232). The relaxed volume is 0.6% smaller."], "notes_on_the_results": {"notes": ["Relaxed TmPt₂: space group Fd-3m, 6 atoms in the primitive cell, 17.87 Å³ per atom, 17.31 g/cm³", "Neighbours: Tm has 12 Pt at 3.13 Å and 4 Tm at 3.27 Å. Pt has 6 Pt at 2.67 Å and 6 Tm at 3.13 Å [icosahedron].", "Formation energy: −1.123 eV per atom, from hcp Tm (space group P6_3/mmc) and fcc Pt (space group Fm-3m).", "Magnetism: no moments. No lower state came from starting with parallel spins. Tm's 4f moment is left out, since its 4f electrons are held in the core.", "Band gap (PBEsol): none, so it is a metal. The density of states at the Fermi level, averaged over about 0.1 eV, is 0.60 per eV per atom."]}, "run_times": {"this_calculation": ["VASP, PBEsol single point, 4 runs (6 atoms): from 14 s (6×6×6 k-mesh, light settings) to 28 s (6×6×6 k-mesh, spin-polarised, light settings) on 16 vCPUs (AMD EPYC), summing to 82 s.", "The learned potential PET-OMat, finite-difference Hessian to precondition DFT's relaxation (6 atoms): 11 s on 4 vCPUs (AMD EPYC).", "VASP, PBEsol relaxation (6 atoms, 6×6×6 k-mesh, 3 steps): 43 s on 16 vCPUs (AMD EPYC).", "VASP, PBEsol single point with band energies (6 atoms, 432 k-points, bands at 45 k-points): 44 s on 16 vCPUs (AMD EPYC).", "Together these used 46 vCPU-minutes."]}}